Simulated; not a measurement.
{"formula": "Ca6N3I2Br", "space_group": "P-3m1", "property": "refractive index and optical absorption", "method": {"name": "r²SCAN by independent particles, moved to HSE06's gap, without excitons, local fields, phonons or spin–orbit coupling", "program": "dft", "known_error": "In our tests on 54 crystals with direct gaps over 1.2 eV, it missed the refractive index measured below the gap by 3% on average, while Abbe numbers were about a quarter too high, and absorption near the edge was often only half the measured."}, "notes": ["If p, d or f levels of I form a band edge, spin–orbit coupling mixes them, which can brighten a weak or forbidden transition, though not one that parity forbids.", "The onsets share the error of HSE06's gap. In our tests on 150 semiconductors to which it gave 1 to 4 eV, HSE06 missed the measured gap by 0.3 eV on average, and was up to about 1 eV too narrow in ionic ones.", "The remaining notes are on the crystal's structure and ground state.", "The gap in r²SCAN is typically 20 to 30% too narrow, by our tests.", "With spin–orbit coupling a gap in r²SCAN is usually too narrow, so it needn't be nearer the real one than the gap without."], "caution": "Some of these results are doubtful; see the notes after them.", "structure": {"cell": {"a": 3.772, "c": 21.379}, "sites": [["Ca", "2c", 0, 0, 0.285], ["Ca", "2d", "1/3", "2/3", 0.056], ["Ca", "2d", "1/3", "2/3", 0.6029], ["N", "1a", 0, 0, 0], ["N", "2d", "1/3", "2/3", 0.3411], ["I", "2d", "1/3", "2/3", 0.8295], ["Br", "1b", 0, 0, 0.5]], "relaxed_in": "r²SCAN", "starting_structure": "a calculated one, made by putting other elements into a structure from the Materials Project or the Crystallography Open Database and relaxing it with the learned potential PET-OMat"}, "values": {"refractive_index_at_long_wavelengths": 2.18, "electronic_permittivity": 4.77, "refractive_index_at_589_nm": 2.29, "refractive_index_at_589_nm_by_polarisation": {"across c": 2.27, "along c": 2.32}, "birefringence_at_long_wavelengths": 0.046, "birefringence_at_589_nm": 0.052, "abbe_number": 15, "onset_of_direct_absorption_at_1_per_μm_eV": 3.49, "onset_above_band_gap_eV": 0.11, "onset_of_direct_absorption_at_10_per_μm_eV": 3.89, "direct_absorption_at_589_nm_per_μm": 0, "efficiency_of_an_ideal_solar_cell_0.5_μm_thick_by_direct_absorption_percent": 1.2}, "ground_state": {"method": "r²SCAN", "program": "dft", "energy_above_hull_meV_per_atom": 4, "magnetic_order": "none"}, "notes_on_the_results": {"notes": ["Every transition is moved up by 0.68 eV, which makes the least direct gap 3.49 eV, as in HSE06. The band gap in HSE06 is 3.38 eV, and without phonons nothing is absorbed between the two.", "The transition across r²SCAN's least direct gap, at M, is weak: its Kane energy 2|p|²/m is 0.93 eV, as a mean over polarisations (1.1 across c and 0.65 along c). That is summed over the 4 transitions within about 0.03 eV of the lowest. The first transition at that point whose mean Kane energy is 1 eV or more lies 0.44 eV higher.", "The polarisations' onsets lie close together: their spread, from where one reaches 1 per μm to where all do, is 0.02 eV.", "Up to 10 eV, the mean ε₂, smoothed by 0.1 eV, has peaks of 6.2 at 4.7 eV and 7.0 at 8.4 eV.", "Spin–orbit coupling, which is left out, narrows the least direct gap by 0.22 eV, and may move the onsets by as much."]}, "run_times": {"this_property": ["HSE06 single point with band energies (12 atoms, 36 k-points, bands at 5 k-points): 31 s on 16 vCPUs (AMD EPYC).", "r²SCAN single point with independent-particle optics (12 atoms, 144 k-points, 138 bands, k·p interpolation between the k-points): 56 s on 4 vCPUs (AMD EPYC).", "r²SCAN single point with independent-particle optics (12 atoms, 144 k-points, 1 k-point for the optics, 54 empty bands): 20 s on 4 vCPUs (AMD EPYC).", "Together these used 13 vCPU-minutes."]}}